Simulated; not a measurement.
{"formula": "Sr3Mn2Cu2As4", "space_group": "P-3m1", "property": "magnetic ground state among collinear orders", "method": {"name": "r²SCAN", "program": "dft", "known_error": "On insulators without a U in our tests, it told rightly whether a magnet has a net moment or is an antiferromagnet in 124 of 135, missed measured ordered moments by 0.4 μB on average, and gave an order to 9 of 22 that really have none. Its competing phases and elements may have used any of our builds. Put on one zero, their energies agreed within 0.13 meV per atom in nine of ten, but about one magnetic run in fifty ended in another state."}, "notes": ["The moments are spins alone, and a site's is that within a sphere whose radius is about 0.4 of its atom's shortest bond."], "caution": "Some of these results are doubtful; see the notes after them.", "structure": {"cell": {"a": 4.264, "c": 15.852}, "sites": [["Sr", "1a", 0, 0, 0], ["Sr", "2c", 0, 0, 0.2693], ["Mn", "2d", "1/3", "2/3", 0.4468], ["Cu", "2d", "1/3", "2/3", 0.8647], ["As", "2d", "1/3", "2/3", 0.1347], ["As", "2d", "1/3", "2/3", 0.6056]], "relaxed_in": "r²SCAN", "starting_structure": "a calculated one from the Alexandria database"}, "values": {"magnetic_order": "antiferromagnetic", "kind_of_order_is_decided_in_this_method": true, "net_moment_μB_per_formula_unit": 0.0, "site_moments_μB": {"Mn": [4.06, -4.06]}, "list_of_orders": [{"order": "spins opposed in 2/3 of the Mn–Mn pairs at 3.11 Å, 1/3 at 5.30 Å and 2/3 at 14.26 Å", "energy_meV_per_magnetic_atom": -264}, {"order": "spins opposed in 5/6 of the Mn–Mn pairs at 3.11 Å, half at 5.30 Å and 5/6 at 14.26 Å", "energy_meV_per_magnetic_atom": -262}, {"order": "the ground state's order (spins opposed in all of the Mn–Mn pairs at 3.11 Å, all at 5.30 Å and all at 14.26 Å)", "energy_meV_per_magnetic_atom": -259}, {"order": "spins opposed in all of the Mn–Mn pairs at 3.11 Å, all at 5.30 Å and none at 14.26 Å", "energy_meV_per_magnetic_atom": -259}, {"order": "parallel spins", "energy_meV_per_magnetic_atom": 0}]}, "ground_state": {"method": "r²SCAN", "program": "dft", "energy_above_hull_meV_per_atom": 0}, "notes_on_the_results": {"notes": ["By their coarse meshes of k-points, the list's energies can be several meV off.", "Spins are opposed in all of the Mn–Mn pairs at 2.98 Å and in none at 4.26 Å. The spins form alternating (001) layers, 1.7 to 14.2 Å apart.", "This is the lowest state found from ten collinear starts. The list's distances and energies, per Mn, are from rougher runs with fewer k-points, on the structure relaxed from parallel spins. With the two compared states relaxed and with the full k-points, this state lies 304 meV per Mn below parallel spins. The order that is lowest in the list has no final run to set against this one, so the pattern of the opposed spins is in doubt. The list leaves out further states, from −256 up.", "By our own fit to the orders' energies, the couplings compete. So a non-collinear order, which this search leaves out, may be lower.", "Calculated moments can open a gap as narrow as this crystal's in one that is really a metal, as r²SCAN's do in TaSe₂, though a real gap may also be wider."]}}